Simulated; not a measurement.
{"formula": "Ba7Au4P", "space_group": "Cm", "property": "Mössbauer parameters", "of": {"nucleus": "197Au"}, "method": {"name": "r²SCAN", "program": "dft", "known_error": "Those of linear gold(I) were 11 to 38% too small, and those of square-planar gold(III) up to 1.9 mm/s off, most of all where the measured one is near zero."}, "notes": ["Spin–orbit coupling is left out, which can move the gradients at and beside Au. In our tests it moved some heavy elements' by next to nothing, and Bi's in Bi₂Se₃ by over half.", "The line was fitted to shifts from −1.47 to +2.45 mm/s, so one outside that range may be further off."], "values": {"sites": {"Au1": {"isomer_shift_mm_per_s": null, "quadrupole_splitting_mm_per_s": -0.73, "Vzz_1e21_V_per_m2": -6.62, "asymmetry": 0.52, "Vzz_axis": "along c (towards a neighbouring Ba)"}, "Au2": {"isomer_shift_mm_per_s": null, "quadrupole_splitting_mm_per_s": -1.0, "Vzz_1e21_V_per_m2": -9.0, "asymmetry": 0.55, "Vzz_axis": "at 80° to its shortest bond (to Ba)"}, "Au3": {"isomer_shift_mm_per_s": null, "quadrupole_splitting_mm_per_s": -1.89, "Vzz_1e21_V_per_m2": -17.3, "asymmetry": 0.42, "Vzz_axis": "at 89° to its shortest bond (to Ba)"}, "Au4": {"isomer_shift_mm_per_s": null, "quadrupole_splitting_mm_per_s": 1.13, "Vzz_1e21_V_per_m2": 10.7, "asymmetry": 0.0, "Vzz_axis": "at 66° to its shortest bond (to Ba)"}}}, "structure": {"cell": {"a": 15.53, "b": 4.587, "c": 14.08, "beta": 105.65}, "sites": [["Ba", "2a", 0, 0, 0], ["Ba", "2a", 0.0742, 0, 0.5616], ["Ba", "2a", 0.2951, 0, 0.4132], ["Ba", "2a", 0.3814, 0, 0.724], ["Ba", "2a", 0.5507, 0, 0.2813], ["Ba", "2a", 0.6907, 0, 0.8182], ["Ba", "2a", 0.7682, 0, 0.1313], ["Au", "2a", 0.037, 0, 0.7793], ["Au", "2a", 0.3361, 0, 0.9543], ["Au", "2a", 0.7317, 0, 0.5803], ["Au", "2a", 0.9209, 0, 0.348], ["P", "2a", 0.1535, 0, 0.1999]], "relaxed_in": "r²SCAN", "starting_structure": "a calculated one from the Alexandria database"}, "ground_state": {"method": "r²SCAN", "program": "dft", "energy_above_hull_meV_per_atom": 44, "magnetic_order": "none"}, "notes_on_the_results": {"notes": ["The parameters are for atoms at rest. Velocities are for the γ ray of 77.3 keV. The splitting has the sign of eQVzz, for the ground level's tabulated quadrupole moment Q of +547 mb (Stone, IAEA, INDC(NDS)-0833, 2021). A site's number counts its element's sites in the structure's order.", "At Au1 the isomer shift comes out as +8.80 mm/s.", "At Au2 the isomer shift comes out as +7.38 mm/s.", "At Au3 the isomer shift comes out as +7.11 mm/s.", "At Au4 the isomer shift comes out as +8.75 mm/s.", "By Löwdin's projections in the DFT code, Au2's d orbitals hold 9.74 electrons, and dxy + dx²−y² − (dxz + dyz)/2 − dz² is −0.01, with z along the axis of Vzz; Au3's d orbitals hold 9.72 electrons, and dxy + dx²−y² − (dxz + dyz)/2 − dz² is 0.00, with z along the axis of Vzz; Au4's d orbitals hold 9.72 electrons, and dxy + dx²−y² − (dxz + dyz)/2 − dz² is 0.00, with z along the axis of Vzz. These counts move charge from anions to cations, so they compare only between sites with like neighbours, and to about 0.03 electron. A positive imbalance makes Vzz more positive, but uneven p orbitals, which aren't counted, often outweigh it.", "The isomer shift is against a source in Pt, from the density at the nucleus by a straight line that is fitted to the measured shifts of 12 sites. It misses those by nearly a fifth of their range, so the shift isn't given as a value."]}, "run_times": {"this_property": ["r²SCAN single point with electric field gradients (12 atoms, 432 k-points): 78 s on 16 vCPUs (Intel Xeon).", "r²SCAN single point with electric field gradients on a coarser k-mesh as a check (12 atoms, 225 k-points): 2.3 min on 4 vCPUs (Intel Xeon).", "r²SCAN single point (12 atoms, 225 k-points): 45 s on 16 vCPUs (AMD EPYC).", "Together these used 42 vCPU-minutes."]}}